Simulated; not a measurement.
{"formula": "C8H12S2", "space_group": "Cmce", "property": "Bader charges", "method": {"name": "r²SCAN+rVV10, with Bader's analysis of the density", "program": "our DFT code", "known_error": "In our tests on over 100 crystals, our DFT code's and VASP's mean charges of an element differed by 0.01 e in the median, and by about 0.3 e at most, in perchlorates, where our DFT code's match a calculation with all the electrons."}, "notes": ["A Bader charge is not an oxidation state: in a salt it's usually smaller, and in an alloy it also counts how the atoms share the space.", "Our own script averages the atoms' charges, and gives any maximum of the density on a bond between two like atoms of a non-metal or metalloid to those atoms.", "The remaining notes are on the crystal's structure and ground state.", "In a crystal of molecules, the gap in r²SCAN+rVV10 was typically 35 to 45% narrower than by G₀W₀ in our tests."], "structure": {"cell": {"a": 13.406, "b": 7.301, "c": 8.111}, "sites": [["C", "16g", 0.0499, 0.2437, 0.0525], ["C", "16g", 0.117, 0.114, 0.1398], ["H", "16g", 0.0769, 0.0107, 0.211], ["H", "16g", 0.0882, 0.1514, 0.4818], ["H", "16g", 0.1663, 0.1889, 0.2238], ["S", "8d", 0.2036, 0, 0]], "relaxed_in": "r²SCAN+rVV10", "starting_structure": "a measured one from the Crystallography Open Database"}, "values": {"mean_charges_e": {"C": -0.07, "H": 0.05, "S": -0.04}, "mean_basin_volumes_Å3": {"C": 9.8, "H": 5.7, "S": 25.7}}, "ground_state": {"method": "r²SCAN+rVV10", "program": "our DFT code", "energy_above_hull_meV_per_atom": 143, "magnetic_order": "none"}, "notes_on_the_results": {"notes": ["The remaining notes are on the crystal's structure and ground state.", "Its volume ends 8% smaller than in the measured structure from which it began. The calculation leaves out thermal and zero-point expansion."]}, "run_times": {"this_property": ["Our DFT code, r²SCAN+rVV10 single point with Bader charges (44 atoms, 90 k-points): 14 s on 16 vCPUs (AMD EPYC)."]}}